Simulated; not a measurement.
{"formula": "SrHfVO5", "space_group": "C2/c", "property": "relaxed structure and formation energy", "method": {"name": "r²SCAN+U (U = 1 eV on V)", "program": "dft", "known_error": "On oxides and halides with a U in our tests, it missed measured formation enthalpies by 0.03 eV per atom and volumes by 1% on average. Its competing phases and elements may have used any of our builds. Put on one zero, their energies agreed within 0.13 meV per atom in nine of ten, but about one magnetic run in fifty ended in another state."}, "notes": ["A learned potential took the relaxation's first steps, and DFT finished it. No distortion of lower symmetry was looked for, except any that an order of spins or orbitals brings, so the crystal may be unstable against one.", "The values with spin–orbit coupling rest on a further run, with no atom moved and the spins started along c. All the others leave it out.", "The hull is built from a list of measured and predicted phases of these elements, in the same method. Most of those were relaxed by a learned potential and then loosely by DFT, which in a few left the potential's cell as it was.", "The energies of the metals with a U, and of O₂, F₂ and Cl₂, each have a shift that is fitted to measured formation enthalpies.", "A label such as O1 counts that element's sites, in the structure's order.", "The formation energy is relative to fcc Sr (ferromagnetic in r²SCAN, unlike the real metal; the moments lower that metal by about 8 meV per Sr atom), hcp Hf, V's fitted energy and O₂'s fitted energy.", "Our list of phases has no other structure of this formula, so none was compared.", "In our tests on six oxides and oxyhalides of Ti or V with one d electron, the gap in r²SCAN with a U was 0.1 to 0.7 eV too narrow in three, but about 0.8 too wide in the three whose measured gaps are only 0.1 to 0.2 eV.", "r²SCAN+U can choose the wrong magnetic order, or give one to a crystal that really has none.", "A U can give moments to a compound with one d electron that really has none, as it does the metal SrVO₃, and VO₂, whose ions really pair."], "caution": "Some of these results are doubtful; see the notes after them.", "values": {"formation_energy_eV_per_atom": -3.25, "energy_above_hull_meV_per_atom": 66, "band_gap_eV": 0.81, "gap_is_direct": false, "least_direct_gap_eV": 0.88, "density_g_per_cm3": 5.82, "volume_Å3_per_atom": 14.16, "magnetic_order": "ferromagnetic", "kind_of_order_is_decided_in_this_method": false, "net_moment_μB_per_formula_unit": 1.0, "formation_energy_with_spin_orbit_eV_per_atom": -3.249, "band_gap_with_spin_orbit_eV": 0.81, "dimensions_of_bonding": 3, "is_polar": false, "nearest_neighbours_Å": {"V–O": 1.79, "Hf–O": 2.01, "Sr–O": 2.41}, "neighbours": {"Sr": "9 O (7 at 2.41 to 2.79 and 2 at 3.37 Å) and 1 V at 3.33 Å [2 more O at 3.87 Å]", "Hf": "6 O (2 at 2.01, 2 at 2.12 and 2 at 2.13 Å) [HfO₆ octahedron, angles 87 to 93°]", "V": "4 O (2 at 1.79 and 2 at 1.81 Å) [VO₄ tetrahedron, angles 101 to 119°]", "O1": "2 Hf at 2.01 Å (140° apart) and 1 Sr at 2.41 Å", "O2": "1 V at 1.81 Å, 1 Hf at 2.12 Å (V–O–Hf 131°) and 2 Sr at 2.59 and 2.79 Å", "O3": "1 V at 1.79 Å, 1 Hf at 2.13 Å (V–O–Hf 137°) and 2 Sr at 2.58 and 3.37 Å"}, "shortest_distances_of_other_pairs_Å": {"Hf–V": 3.57, "Sr–Hf": 3.62, "Hf–Hf": 3.77}, "lowest_mixture_of_other_formulas": [{"formula": "Sr3V2O8", "space_group": "R-3m", "share_of_atoms": 0.406, "formation_energy_eV_per_atom": -3.057, "structure_is_from": "the Materials Project"}, {"formula": "HfO2", "space_group": "P2_1/c", "share_of_atoms": 0.281, "formation_energy_eV_per_atom": -3.9, "structure_is_from": "the Materials Project"}, {"formula": "V2O3", "space_group": "C2/c", "share_of_atoms": 0.156, "formation_energy_eV_per_atom": -2.517, "structure_is_from": "the Materials Project"}, {"formula": "SrHfO3", "space_group": "Pnma", "share_of_atoms": 0.156, "formation_energy_eV_per_atom": -3.741, "structure_is_from": "the Materials Project"}], "energy_above_that_mixture_meV_per_atom": 66}, "structure": {"cell": {"a": 6.863, "b": 9.468, "c": 7.537, "beta": 112.28}, "sites": [["Sr", "4e", 0, 0.3279, 0.25], ["Hf", "4a", 0, 0, 0], ["V", "4e", 0, 0.6792, 0.25], ["O", "4e", 0, 0.0733, 0.25], ["O", "8f", 0.0953, 0.2053, 0.61], ["O", "8f", 0.1785, 0.4412, 0.915]], "relaxed_in": "r²SCAN+U (U = 1 eV on V)", "before_relaxation": {"source": "a calculated one from the Alexandria database", "space_group": "C2/c", "cell": {"a": 6.978, "b": 9.543, "c": 7.628, "beta": 112.72}, "sites": [["Sr", "4e", 0, 0.3258, 0.25], ["Hf", "4a", 0, 0, 0], ["V", "4e", 0, 0.6788, 0.25], ["O", "4e", 0, 0.0708, 0.25], ["O", "8f", 0.094, 0.2052, 0.6076], ["O", "8f", 0.1817, 0.4433, 0.9137]]}}, "notes_on_the_results": {"notes": ["The lowest orders that were compared lie within 1 meV per magnetic atom of each other, so in this method the crystal would order only below about 10 K, if at all, unless other pairs of spins couple more strongly.", "In a separate calculation of its elastic constants at 0 K, a strain lowered the structure's energy, so it came out mechanically unstable. These values are for it undistorted.", "Through its 9 O, Sr shares edges with 4 Sr, 4 Hf and 3 V, and corners with 2 Hf and 2 V. Through its 6 O, Hf shares edges with 4 Sr, and corners with 2 Sr, 2 Hf (Hf–O–Hf 140°) and 4 V. Through its 4 O, V shares edges with 3 Sr, and corners with 2 Sr and 4 Hf.", "The magnetic order is undecided, since the lowest states are too close to rank with confidence.", "The gap depends on the order: in r²SCAN+U and on the same k-points, another state, with opposed spins and no net moment, has a gap that is 0.31 eV wider.", "Occupations of the d shells' natural orbitals, out of 1 for each spin, with U = 1 eV on V: V, majority 0.98, 0.33, 0.28, 0.27, 0.25 and minority 0.29, 0.26, 0.24, 0.21, 0.14.", "The electrons with a U may settle in several states, and this is the lowest that a search found in this cell.", "The band gap is indirect, from the zone-boundary point k = (0, 1, 0) to Γ. Both edges of the gap belong to the majority spin. The least direct gap within one spin lies at Γ. Here k is in the reciprocal axes of the conventional cell."]}, "run_times": {"relaxation_and_ground_state": ["The learned potential PET-OMat, first guess at the structure, which DFT may not use (16 atoms): 8 s on 4 vCPUs (Intel Xeon).", "r²SCAN+U single point, 5 runs (16 atoms): from 9 s (24 k-points, spin-polarised, light settings) to 28 s (45 k-points, spin-polarised) on 4 vCPUs (AMD EPYC), summing to 93 s.", "r²SCAN+U single point, 17 runs (spin-polarised): from 9 s (16 atoms, 100 k-points, light settings) to 36 s (32 atoms, 60 k-points, light settings) on 16 vCPUs (AMD EPYC), summing to 5.8 min.", "r²SCAN+U search for the lowest filling of the orbitals, 2 runs (16 atoms, 18 k-points, spin-polarised, light settings): 15 to 94 s each on 4 vCPUs (AMD EPYC).", "r²SCAN+U relaxation (16 atoms, 84 k-points, spin-polarised, 6 steps): 24 s on 16 vCPUs (AMD EPYC).", "r²SCAN+U single point with band energies, 3 runs (16 atoms, spin-polarised): from 11 s (48 k-points, bands at 14 k-points) to 40 s (180 k-points, bands at 196 k-points) on 16 vCPUs (AMD EPYC), summing to 70 s.", "r²SCAN+U+SOC single point with band energies (16 atoms, 48 k-points, bands at 14 k-points): 89 s on 16 vCPUs (AMD EPYC).", "Together these used 2.6 vCPU-hours."]}}